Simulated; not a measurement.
{"formula": "Al2O3", "crystal": "Al2O3", "space_group": "R-3c", "property": "how much a point defect lowers the lattice thermal conductivity", "of": {"defect": "Zr on Al's site", "site": "12c (0, 0, 0.1482)", "charge": 1, "unpaired_electrons": 0, "guest's_distance_from_that_site_in_r²SCAN_Å": 0.17, "masses_amu": {"Zr": 91.2, "Al": 27.0}, "1e20_per_cm3_as_percent_of_the_atoms": 0.085}, "series": ["Defects on Al's site in Al2O3, at a charge of +1, as scatterers of heat", "Zr on Al's site in Al2O3, at each charge, as a scatterer of heat", "Zr on Al's site in different crystals, at a charge of +1, as a scatterer of heat"], "method": {"programs": "VASP 6.6.1 for the forces, phono3py 4.13 for three-phonon scattering and the Boltzmann equation, FourPhonon 1.3 for four-phonon scattering, and our own scripts for the sum over the three lowest branches, isotope scattering (by Tamura's formula), relaxations, force constants and T-matrix", "steps": ["The defect's spin and starting structure were taken from a separate search of ours in VASP, among several structures. By that search's energies in r²SCAN, set against HSE06's band edges, this is its stable charge for Fermi levels from 0 to 6.26 eV above the valence-band top, in a gap of 8.11 eV.", "It was relaxed in r²SCAN in supercells of 80 and 160 sites, and from r²SCAN's structure in HSE06 and in PBEsol in 80, each at that method's own lattice constants, in a uniform background charge. Its distances and stretching constants are given for the large supercell in r²SCAN, and for the small one in the other two.", "In each of those, force constants were calculated for the guest and its first neighbours, and for any far-moved or spin-bearing atoms and their neighbours, by moves of ±0.02 Å, with symmetry used for equivalent atoms. In r²SCAN's small supercell that was done for the nearest 11 atoms, out to about the second neighbours, and every method takes the outer ones' part from there. HSE06 and PBEsol take the change from the small supercell to the large one from r²SCAN. Further out, to about 8 Å, the change in the force constants comes from the defect's strain and the pure crystal's third-order constants.", "Each phonon's rate of scattering is the T-matrix's, which holds to all orders for one defect in an endless crystal (after Mingo and others, 2010). It's averaged over the defect's orientations, multiplied by the concentration, and added to the phonon's other rates. A rate that is given for a frequency is a weighted mean over the phonons within about 12% of it, each scaled to it as the fourth power (or within about 20% and as the square, for the pure crystal's). So near a sharp resonance it can be far from the rate at that very frequency. Mass and bonds interfere, so their separate parts don't add up to the whole. A resonance here is a frequency at which one scattering channel's phase shift rises through an odd multiple of π/2, where that channel scatters as strongly as it can. It may be sharp or very broad, and is counted only if the shift goes on by at least 0.1π before it falls back. The shifts are found with the crystal's spectrum smoothed over about 0.2% of its highest frequency, so a resonance that needs a sharper feature of that spectrum, such as a flat band's edge, isn't counted. In 200 tests on coarser grids of frequencies and wavevectors, 96% gave the same result within 3%. In the others the lowest resonance moved by up to 60%, or was found on only one grid.", "The pure crystal was relaxed in each method, at 0 K and with no thermal expansion. HSE06's was relaxed in r²SCAN with the hybrid's change in the forces and stress added, as found in a supercell of 80 atoms.", "Its harmonic force constants come from moving each atom by ±0.02 Å, in r²SCAN in a supercell of 160 atoms. HSE06's and PBEsol's are those, plus the method's own difference from r²SCAN in 80 atoms. Each supercell has one k-point, away from Γ, and a cutoff of 420 eV. The dipoles' long-range part has VASP's Born charges in PBEsol, and the electronic permittivity in r²SCAN from our DFT code. It's multiplied by 1.01 in HSE06 and 0.92 in PBEsol, as fitted to their distant force constants.", "Its third- and fourth-order constants were fitted to the forces in small, randomly shaken supercells, in r²SCAN and in PBEsol. HSE06 has no fit of its own. It takes r²SCAN's, with the third order multiplied by 0.99, the ratio of the two methods' cubic forces in one shaken supercell.", "The conductivity is the lattice's alone, with three-phonon, four-phonon and natural isotope scattering, and is a mean over directions unless one is named. Relaxation times were summed over a mesh of 2,535 wavevectors, except in the three lowest branches, which our own script summed over 6,000 distinct ones that crowd towards Γ. There the three- and four-phonon rates are interpolated, with the three-phonon ones near Γ calculated on meshes two and four times as fine. For longer waves than were calculated, both are taken to fall as the square of the frequency. What the full solution of the Boltzmann equation adds to the relaxation times' result was taken from a mesh of 441 wavevectors, and the tunnelling between branches was added."], "known_error": "This method missed our pass mark against measurements at 300 K. For 11 impurities that give few free carriers, r²SCAN's added thermal resistivity is typically off by a factor of 1.6, either way, where the mark was 1.5. The worst three are off by 2.5 to 3, and the conductivity itself typically by 22%. Of 21 pairs of their samples that differ clearly, 15 are in the right order. A twelfth impurity gave no result. No oxide is in that check. It's much worse for dopants that give free carriers. For five in Si, 3C-SiC and GaN, the measured added resistivity is typically four times r²SCAN's, and can be far more, probably because the carriers' own scattering is left out. So these values aren't those of a crystal with that many free carriers. The change in the force constants is cut off beyond the nearest atoms, in every method alike. Against r²SCAN's own forces for a frozen sound wave, on ten dopants, that put the bonds' part of the scattering off by about 10% in the middle of the acoustic band, and by a typical factor of 1.5 (2.7 at worst) at the lowest frequencies tested, either way. Against published calculations of 12 defects, r²SCAN's added resistivity is within 40% for nine. For three shallow dopants it's about two to four times smaller than theirs, which we haven't explained."}, "results": {"r²SCAN": {"mean_conductivity_at_300_K_without_free_carriers_W_per_m_K": {"pure": 38.8, "1e17 per cm³": 38.8, "1e18 per cm³": 38.6, "1e19 per cm³": 36.7, "1e20 per cm³": 28.4, "1e21 per cm³": 14.5}, "defects_per_cm3_that_lower_it_by": {"a tenth": 2.2e+19, "half": 4.2e+20}, "with_1e20_defects_per_cm3": {"fall_at_300_K_percent": 27, "added_thermal_resistivity_at_300_K_m_K_per_kW": 9.4, "conductivity_at_300_K_with_part_of_the_scattering_W_per_m_K": {"the change of mass alone": 31.6, "the change of the bonds alone": 31.8}, "other_conductivities_W_per_m_K": {"across c, at 300 K": {"pure": 38.9, "with_defects": 28.9}, "along c, at 300 K": {"pure": 38.7, "with_defects": 27.5}, "at 200 K": {"pure": 76.0, "with_defects": 46.2}, "at 400 K": {"pure": 26.5, "with_defects": 21.2}, "at 600 K": {"pure": 16.7, "with_defects": 14.5}, "with boundaries that limit free paths to 20 nm, at 300 K": {"pure": 13.3, "with_defects": 11.0}, "with boundaries that limit free paths to 100 nm, at 300 K": {"pure": 22.5, "with_defects": 16.6}, "with boundaries that limit free paths to 1000 nm, at 300 K": {"pure": 32.2, "with_defects": 22.7}}, "below_which_half_of_the_heat_is_carried_by_relaxation_times_at_300_K": {"frequency_THz": {"pure": 5.1}, "free_path_nm": {"pure": 53}}, "mean_scattering_rates_of_phonons_at_300_K_per_ns": {"2 THz": {"by_the_defects": 1.2, "by_their_mass_alone": 0.5, "by_their_bonds_alone": 0.48, "in_the_pure_crystal": 33}, "3 THz": {"by_the_defects": 12, "by_their_mass_alone": 3.7, "by_their_bonds_alone": 2.8, "in_the_pure_crystal": 75}, "4 THz": {"by_the_defects": 220, "by_their_mass_alone": 23, "by_their_bonds_alone": 12, "in_the_pure_crystal": 130}, "6 THz": {"by_the_defects": 130, "by_their_mass_alone": 210, "by_their_bonds_alone": 150, "in_the_pure_crystal": 260}, "8 THz": {"by_the_defects": 110, "by_their_mass_alone": 85, "by_their_bonds_alone": 120, "in_the_pure_crystal": 360}, "12 THz": {"by_the_defects": 140, "by_their_mass_alone": 42, "by_their_bonds_alone": 120, "in_the_pure_crystal": 350}}}, "lowest_resonance": {"frequency_THz": 4.2}, "the_guest's_neighbours": [{"to": "3 O", "distance_Å": 1.98, "stretching_constant_eV_per_Å2": 16.5}, {"to": "3 O", "distance_Å": 2.15, "stretching_constant_eV_per_Å2": 5.1}], "Al's_neighbours_in_the_pure_crystal": [{"to": "3 O", "distance_Å": 1.85, "stretching_constant_eV_per_Å2": 6.7}, {"to": "3 O", "distance_Å": 1.97, "stretching_constant_eV_per_Å2": 1.5}], "principal_stiffnesses_against_moving_that_atom_alone_eV_per_Å2": {"Zr": [24.3, 35.7, 35.7], "Al in the pure crystal": [20.3, 23.0, 23.0]}}, "HSE06": {"mean_conductivity_at_300_K_without_free_carriers_W_per_m_K": {"pure": 36.7, "1e17 per cm³": 36.7, "1e18 per cm³": 36.5, "1e19 per cm³": 34.8, "1e20 per cm³": 27.3, "1e21 per cm³": 14.2}, "defects_per_cm3_that_lower_it_by": {"a tenth": 2.4e+19, "half": 4.7e+20}, "with_1e20_defects_per_cm3": {"fall_at_300_K_percent": 25, "added_thermal_resistivity_at_300_K_m_K_per_kW": 9.3, "conductivity_at_300_K_with_part_of_the_scattering_W_per_m_K": {"the change of mass alone": 30.1, "the change of the bonds alone": 30.7}, "other_conductivities_W_per_m_K": {"across c, at 300 K": {"pure": 36.7, "with_defects": 27.7}, "along c, at 300 K": {"pure": 36.6, "with_defects": 26.6}, "at 200 K": {"pure": 71.3, "with_defects": 44.5}, "at 400 K": {"pure": 25.2, "with_defects": 20.4}, "at 600 K": {"pure": 15.9, "with_defects": 13.9}, "with boundaries that limit free paths to 20 nm, at 300 K": {"pure": 12.9, "with_defects": 10.7}, "with boundaries that limit free paths to 100 nm, at 300 K": {"pure": 21.5, "with_defects": 16.1}, "with boundaries that limit free paths to 1000 nm, at 300 K": {"pure": 30.5, "with_defects": 22.0}}, "below_which_half_of_the_heat_is_carried_by_relaxation_times_at_300_K": {"frequency_THz": {"pure": 5.1}, "free_path_nm": {"pure": 51}}, "mean_scattering_rates_of_phonons_at_300_K_per_ns": {"2 THz": {"by_the_defects": 1.2, "by_their_mass_alone": 0.52, "by_their_bonds_alone": 0.46, "in_the_pure_crystal": 35}, "3 THz": {"by_the_defects": 11, "by_their_mass_alone": 3.9, "by_their_bonds_alone": 2.7, "in_the_pure_crystal": 80}, "4 THz": {"by_the_defects": 180, "by_their_mass_alone": 25, "by_their_bonds_alone": 11, "in_the_pure_crystal": 140}, "6 THz": {"by_the_defects": 130, "by_their_mass_alone": 200, "by_their_bonds_alone": 140, "in_the_pure_crystal": 280}, "8 THz": {"by_the_defects": 110, "by_their_mass_alone": 81, "by_their_bonds_alone": 120, "in_the_pure_crystal": 380}, "12 THz": {"by_the_defects": 140, "by_their_mass_alone": 40, "by_their_bonds_alone": 120, "in_the_pure_crystal": 380}}}, "lowest_resonance": {"frequency_THz": 4.3}, "the_guest's_neighbours": [{"to": "3 O", "distance_Å": 1.97, "stretching_constant_eV_per_Å2": 16.2}, {"to": "3 O", "distance_Å": 2.14, "stretching_constant_eV_per_Å2": 5.2}], "Al's_neighbours_in_the_pure_crystal": [{"to": "3 O", "distance_Å": 1.85, "stretching_constant_eV_per_Å2": 6.4}, {"to": "3 O", "distance_Å": 1.97, "stretching_constant_eV_per_Å2": 1.4}], "principal_stiffnesses_against_moving_that_atom_alone_eV_per_Å2": {"Zr": [25.3, 35.7, 35.7], "Al in the pure crystal": [19.9, 22.7, 22.7]}}, "PBEsol": {"mean_conductivity_at_300_K_without_free_carriers_W_per_m_K": {"pure": 35.9, "1e17 per cm³": 35.9, "1e18 per cm³": 35.7, "1e19 per cm³": 34.0, "1e20 per cm³": 26.6, "1e21 per cm³": 13.6}, "defects_per_cm3_that_lower_it_by": {"a tenth": 2.3e+19, "half": 4.5e+20}, "with_1e20_defects_per_cm3": {"fall_at_300_K_percent": 26, "added_thermal_resistivity_at_300_K_m_K_per_kW": 9.8, "conductivity_at_300_K_with_part_of_the_scattering_W_per_m_K": {"the change of mass alone": 29.5, "the change of the bonds alone": 29.6}, "other_conductivities_W_per_m_K": {"across c, at 300 K": {"pure": 36.1, "with_defects": 27.1}, "along c, at 300 K": {"pure": 35.5, "with_defects": 25.5}, "at 200 K": {"pure": 69.5, "with_defects": 42.9}, "at 400 K": {"pure": 24.7, "with_defects": 19.8}, "at 600 K": {"pure": 15.6, "with_defects": 13.5}, "with boundaries that limit free paths to 20 nm, at 300 K": {"pure": 12.7, "with_defects": 10.6}, "with boundaries that limit free paths to 100 nm, at 300 K": {"pure": 21.2, "with_defects": 15.8}, "with boundaries that limit free paths to 1000 nm, at 300 K": {"pure": 29.9, "with_defects": 21.4}}, "below_which_half_of_the_heat_is_carried_by_relaxation_times_at_300_K": {"frequency_THz": {"pure": 5.0}, "free_path_nm": {"pure": 49}}, "mean_scattering_rates_of_phonons_at_300_K_per_ns": {"2 THz": {"by_the_defects": 1.4, "by_their_mass_alone": 0.58, "by_their_bonds_alone": 0.52, "in_the_pure_crystal": 36}, "3 THz": {"by_the_defects": 17, "by_their_mass_alone": 4.4, "by_their_bonds_alone": 3.2, "in_the_pure_crystal": 81}, "4 THz": {"by_the_defects": 300, "by_their_mass_alone": 30, "by_their_bonds_alone": 14, "in_the_pure_crystal": 140}, "6 THz": {"by_the_defects": 110, "by_their_mass_alone": 170, "by_their_bonds_alone": 160, "in_the_pure_crystal": 280}, "8 THz": {"by_the_defects": 110, "by_their_mass_alone": 76, "by_their_bonds_alone": 110, "in_the_pure_crystal": 360}, "12 THz": {"by_the_defects": 130, "by_their_mass_alone": 37, "by_their_bonds_alone": 110, "in_the_pure_crystal": 380}}}, "lowest_resonance": {"frequency_THz": 4.0}, "the_guest's_neighbours": [{"to": "3 O", "distance_Å": 1.97, "stretching_constant_eV_per_Å2": 15.9}, {"to": "3 O", "distance_Å": 2.15, "stretching_constant_eV_per_Å2": 4.7}], "Al's_neighbours_in_the_pure_crystal": [{"to": "3 O", "distance_Å": 1.86, "stretching_constant_eV_per_Å2": 6.4}, {"to": "3 O", "distance_Å": 1.97, "stretching_constant_eV_per_Å2": 1.6}], "principal_stiffnesses_against_moving_that_atom_alone_eV_per_Å2": {"Zr": [23.0, 33.9, 33.9], "Al in the pure crystal": [19.0, 21.7, 21.7]}}}, "agreement": "At 300 K, 1e20 of these defects per cm³ lower the mean conductivity by 27% in r²SCAN, 25% in HSE06 and 26% in PBEsol. So the methods agree closely on the added resistivity, whose largest value is 1.05 times the smallest. Beside that of the Al that it replaces, the guest's mean stiffness is 45% higher in r²SCAN, 48% higher in HSE06 and 46% higher in PBEsol. In every method the changes of mass and of the bonds scatter about equally. The lowest resonance is at 4.2 THz in r²SCAN, 4.3 THz in HSE06 and 4.0 THz in PBEsol.", "structure": {"host": {"cell_in_Å": {"r²SCAN": {"a": 4.754, "c": 12.98}, "HSE06": {"a": 4.751, "c": 12.973}, "PBEsol": {"a": 4.773, "c": 13.008}}, "sites_in_r²SCAN": [["Al", "12c", 0.0, 0.0, 0.1482], ["O", "18e", 0.3063, 0.0, 0.25]], "starting_structure": "a measured one from the Crystallography Open Database"}, "the_guest's_place_in_r²SCAN_as_fractions_of_the_cell": [0.0, 0.0, 0.135], "nearby_atoms_in_r²SCAN_in_Å_from_the_guest_with_x_along_a_and_y_in_the_plane_of_a_and_b": [["Zr", 0.0, 0.0, 0.0], ["O", 1.01, 1.55, -0.7], ["O", -1.85, 0.1, -0.7], ["O", 0.84, -1.65, -0.7], ["O", 1.5, 0.04, 1.54], ["O", -0.79, 1.28, 1.54], ["O", -0.71, -1.32, 1.54], ["Al", 0.0, 0.0, 2.86], ["Al", -2.46, 1.41, 0.68], ["Al", 0.01, -2.84, 0.68], ["Al", 2.45, 1.43, 0.68]]}, "notes": {"on all the methods": ["These values are for this defect alone, spread at random, with no clusters or precipitates. The higher concentrations may be far more than the crystal can dissolve.", "A charged defect comes with free carriers or with other defects that balance its charge, and their own scattering is left out, as is any heat that carriers conduct. For a shallow dopant, the free carriers can scatter more than the dopant does.", "The charge's pull on the ions is included only within the supercell. In 16 tests in r²SCAN, carrying it on to 11 Å by Coulomb's law typically raised the added resistivity by about 10% (from −4 to +21%), so it's probably a little low here, unless other charges screen that pull. The rates at the lowest frequencies typically rose by half, and at most nearly threefold, while some others fell. In 56 more tests it moved the lowest resonance by over 10% in about a tenth, and at most by a factor of two.", "Spin–orbit coupling is left out.", "In r²SCAN, the added resistivity at 1e20 per cm³ changes by 0.34% without the finest mesh of wavevectors, by relaxation times, and by 1% if the second neighbours' own force constants come from the strain alone.", "One of the pure crystal's shear moduli can be found from its long waves in two ways, which elasticity requires to agree. As speeds of sound, they differ by 7% in r²SCAN, probably from errors in the supercell's most distant force constants. ", "The pure crystal's own force constants and scattering rates were calculated once beforehand, in 304 core-hours, which the runs below leave out.", "VASP prints its BRMIX warning once in a charged cell's first, rough run, since that starts from neutral atoms' density. That one is harmless."]}, "run_times": ["r²SCAN relaxation in VASP, 2 runs (80 to 160 atoms): 289 to 1,046 s each on 16 vCPUs (AMD EPYC, Intel Xeon).", "r²SCAN force constants in VASP, 3 runs (80 to 160 atoms): 998 to 1,511 s each on 16 vCPUs (AMD EPYC, Intel Xeon).", "the change in the force constants, and the supercell's stability, 4 runs: 1 to 2 s each on 4 vCPUs (AMD EPYC).", "the T-matrix, and the Boltzmann equation in phono3py, 3 runs: 154 to 264 s each on 16 vCPUs (AMD EPYC, Intel Xeon).", "the scattering's phase shifts, for any resonances, 3 runs: 73 to 83 s each on 16 vCPUs (AMD EPYC).", "HSE06 relaxation in VASP (80 atoms): 714 s on 16 vCPUs (AMD EPYC).", "HSE06 force constants in VASP (80 atoms): 2,270 s on 16 vCPUs (Intel Xeon).", "PBEsol relaxation in VASP (80 atoms): 98 s on 16 vCPUs (AMD EPYC).", "PBEsol force constants in VASP (80 atoms): 515 s on 16 vCPUs (AMD EPYC)."]}